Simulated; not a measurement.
{"formula": "Y2Pt", "space_group": "Pnma", "property": "surface energy and work function", "of": {"face": "(0 1 0)", "termination": "Y2Pt, with Y2Pt at 2.40 Å beneath it as cut"}, "method": {"name": "r²SCAN on a slab", "program": "dft", "known_error": "In our r²SCAN tests, work functions were 0.2 eV too low on average and up to 0.7 (37 faces of 16 crystals), and five elements' mean surface energies within 21% of measurement; compounds' are untested."}, "notes": ["The surface stress is rough: in our test on one face of a metal, it went from 0.8 to 1.9 N/m with the mesh and the thickness.", "The cut breaks 15.9 Y–Y (3.44 to 3.54 Å) and 12.7 Y–Pt (2.97 to 3.06 Å) bonds per nm², for the two new faces together.", "The slab is bare and stoichiometric. A learned potential (PET-OMat) chose its cut and starting positions, from which r²SCAN relaxed it. A reconstruction may have been missed, and no other thickness was tried.", "The values leave out spin–orbit coupling."], "values": {"surface_energy_J_per_m2": 1.11, "work_function_eV": 3.14, "tensile_surface_stress_averaged_over_directions_N_per_m": 0.2, "outer_atoms_move_out_from_slab_middle_A": {"Y": {"least": -0.13, "greatest": 0.26}, "Pt": -0.48}}, "structure": {"cell": {"a": 7.151, "b": 4.802, "c": 8.8}, "sites": [["Y", "4c", 0.0085, 0.25, 0.166], ["Y", "4c", 0.1428, 0.25, 0.5826], ["Pt", "4c", 0.2412, 0.25, 0.9083]], "relaxed_in": "r²SCAN", "starting_structure": "a calculated one from the Materials Project", "slab": {"atoms": 36, "thickness_A": 14.4, "surface_cell": {"a": 7.15, "b": 8.8, "gamma": 90.0}}}, "ground_state": {"method": "r²SCAN", "program": "dft", "energy_above_hull_meV_per_atom": 0, "magnetic_order": "none"}, "run_times": {"this_property": ["The learned potential PET-OMat, first guess at the structure, which DFT may not use (12 atoms): 7 s on 4 vCPUs (AMD EPYC).", "The learned potential PET-OMat, screening and relaxations of candidate slabs, 3 runs (at most 112 atoms): from 34 s (1 face) to 3.2 min (13 faces) on 16 vCPUs, summing to 4.8 min.", "r²SCAN relaxation in a fixed cell, 5 runs (cell with vacuum): from 36 s (24 atoms, 40 k-points, 5 steps) to 3.3 min (48 atoms, 20 k-points, 6 steps) on 16 vCPUs, summing to 8.9 min.", "r²SCAN single point, 9 runs: from 20 s (12 atoms, 784 k-points) to 2.5 min (48 atoms, 42 k-points, cell with vacuum) on 16 vCPUs (AMD EPYC), summing to 9.2 min.", "Together these used 6.1 vCPU-hours.", "These runs were for 5 cuts of its faces together."]}}